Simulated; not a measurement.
{"material": "amorphous SiO₂/largely crystalline HfO₂ with an oxide layer of 50% Ag and 50% Sr, at 10.9×10¹⁴ cations/cm²", "family": "thinner and thicker dipole layers between amorphous silica and largely crystalline hafnia", "design": {"dopant": "Ag", "codopant": "Sr", "share": 50, "cations": 12}, "added_cations_1e14_per_cm2": {"Ag": 5.44, "Sr": 5.44}, "method": "Learned potentials made this structure. NEP89 quenched the two films, and PET-MAD relaxed them, and then, with every mass set to 25 u, melted the middle of the stack at 5000 K, held it at 3200 K for 4.5 ps, cooled it to 1400 K in 9 ps and then to 100 K, and relaxed it. r²SCAN at 500 eV (PAW, Γ point, dipole correction) then relaxed it for up to 12 steps, towards 0.12 eV/Å. Atoms tagged 0 stayed where the potentials put them, and those tagged 2 moved as one body. The undoped stacks' and crystalline oxides' values were calculated beforehand in the DFT code, with the same PAW files. A threshold shift is the vacuum step of a blank, which is the same stack with a layer of HfO₂, less this stack's. The blank's layer has as many cations as this one. What HSE06 adds to the blank is taken from a blank with eight. No cell was tested for whether bonds still join the silica to the hafnia.", "check_against_measurements": "At this dose the method failed its check. With La, Al and Y, mean shifts from the blank were 0.37 V off, where predicting no shift gives 0.29, though the three came out in the measured order. From the stack with no layer, which wasn't the check's zero, they were 0.20 V off. The measured values were interpolated or scaled from other doses, and the other elements and quantities are unchecked at this one. No measured shift was compared for Ag. Measured with Sr alone, in other stacks: the most negative of five caps of unknown dose (Kirsch et al., Applied Physics Letters, 2008), whose shifts were 0.25 to 0.6 V in size (Sivasubramani et al., VLSI Symposium 2007).", "limits": "There is no silicon channel, gate metal or fixed charge, and the layer was put at the interface by hand. The potentials have no explicit long-range electrostatics. PET-MAD's energies favour large dipoles more than r²SCAN's do, so it probably exaggerates differences between layers. The slab's free faces can set its gap. The melt's height is fixed by an assumed volume for each oxide, which the added thickness mostly repeats.", "note": "This is one small glass. Its step scatters from glass to glass by 0.6 to 1.2 V, depending on the layer, so only the mean of many is a prediction. A state's shares are as the DFT code divides it among the atoms, and another division would give other shares.", "zero_of_the_shifts": "The blank only adds HfO₂ to HfO₂, which should shift nothing, yet its vacuum step lies 0.41 ± 0.05 V from that of the stack with no layer, for an unknown cause. So the zero of these shifts is unsure by about that much, and those from the blank were mostly more negative than the measured ones.", "threshold_shift_of_all_cells_V": {"mean": -1.502, "standard_error": 0.084, "cells": 121, "mean_from_the_stack_with_no_layer": -1.075}, "r2SCAN": {"vacuum_step_hafnia_less_silica_eV": -0.916, "slab_gap_eV": 1.895, "highest_filled_state_shares": {"O": 0.45, "Si": 0.02, "Hf": 0.0, "Ag": 0.51, "Sr": 0.01}, "lowest_empty_state_shares": {"O": 0.35, "Si": 0.03, "Hf": 0.01, "Ag": 0.56, "Sr": 0.04}, "threshold_shift_V": -0.114, "largest_force_left_eV_per_angstrom": 0.074, "dopants": {"Ag": {"effective_coordination_number": 2.89, "oxygen_bond_angstrom": 2.296, "share_of_its_oxygens_on_Si": 0.85, "share_of_its_oxygens_on_Hf": 0.2}, "Sr": {"effective_coordination_number": 4.99, "oxygen_bond_angstrom": 2.472, "share_of_its_oxygens_on_Si": 0.52, "share_of_its_oxygens_on_Hf": 0.55}}, "Si_O_Si_bridges": 40, "oxygens_on_one_Si": 16, "O_O_bonds": 0}, "structure_from_the_learned_potentials": {"cell_angstrom": [10.5, 10.5, 30.0], "elements": "O Si O Si O O Si Si O Si O Si O O O O Si O O O O Si Si O O O Si O O O O O Si O O O O Si O O O O Si O O Si Si Si O O O Si O O Si O O O O O O Si Si O O O O O Si Si Si Si O Hf O O Hf O O O Hf Hf O O O Hf O Hf O Hf O O Hf O O O O Hf O O O O O Hf Hf O O Hf Hf O O Hf Hf O Hf O O Hf O O O O O O O O Hf O Hf O Hf O O O O O O Hf O O O Hf Hf Hf Ag O O Sr O O Ag Ag Ag Sr Ag O Ag O Sr Sr O Sr Sr O O", "tags": "001110000111110001010111100110010101011101101011111100110110000000000011112222222112121111212222121111112121222222222121111222211122121211112111111111111111111111111", "positions_angstrom": [[10.264, 2.8, 5.42], [2.263, 7.018, 6.964], [9.892, 5.326, 15.286], [5.424, 2.231, 11.24], [8.929, 7.838, 18.908], [3.798, 2.827, 8.209], [10.419, 5.594, 7.46], [8.931, 3.667, 5.929], [3.517, 6.931, 5.961], [6.163, 8.344, 12.187], [4.547, 3.428, 10.574], [3.194, 3.378, 9.647], [8.022, 4.472, 11.628], [4.965, 0.744, 10.745], [2.628, 7.058, 8.545], [5.298, 7.05, 7.785], [6.586, 6.3, 8.377], [1.41, 10.347, 11.101], [7.691, 7.498, 8.442], [8.894, 6.676, 10.607], [1.378, 5.684, 6.781], [9.989, 1.648, 13.361], [5.744, 8.386, 17.222], [9.269, 2.585, 9.996], [0.478, 2.058, 12.142], [4.754, 1.205, 6.268], [3.985, 2.627, 6.605], [5.92, 8.803, 10.571], [9.855, 0.109, 13.698], [5.816, 10.239, 8.238], [1.142, 0.468, 6.05], [3.467, 9.457, 9.76], [9.658, 3.0, 8.49], [4.826, 8.448, 13.056], [2.437, 2.69, 6.056], [2.052, 5.494, 15.25], [10.167, 6.987, 8.236], [7.544, 5.907, 11.072], [2.438, 4.826, 9.716], [2.81, 1.36, 12.911], [7.506, 3.908, 5.142], [1.482, 7.825, 10.462], [5.025, 9.907, 9.786], [3.308, 9.922, 7.36], [8.583, 2.209, 12.65], [5.055, 7.336, 6.198], [1.821, 9.363, 9.859], [9.084, 7.644, 9.258], [6.513, 5.653, 9.849], [6.931, 2.27, 10.603], [9.387, 9.07, 9.857], [0.697, 6.417, 15.185], [1.452, 8.335, 6.456], [1.031, 9.946, 8.457], [2.583, 6.496, 10.053], [2.298, 2.204, 10.31], [5.306, 8.948, 5.974], [3.687, 6.579, 11.164], [6.745, 6.768, 12.182], [5.923, 6.235, 5.332], [10.247, 4.506, 8.642], [1.723, 9.815, 7.035], [6.281, 4.722, 5.904], [6.855, 5.044, 7.393], [4.933, 3.802, 5.976], [8.547, 2.899, 7.312], [9.44, 5.187, 6.239], [0.447, 2.175, 7.905], [0.943, 2.064, 6.335], [4.836, 10.209, 6.933], [1.848, 1.364, 11.644], [8.272, 2.928, 11.242], [3.462, 2.583, 19.879], [0.662, 4.128, 19.318], [0.621, 6.385, 24.794], [0.616, 8.827, 24.856], [9.37, 2.439, 24.433], [2.367, 6.434, 22.835], [4.116, 6.384, 24.792], [2.368, 1.187, 22.851], [2.367, 7.68, 24.424], [4.218, 9.496, 19.373], [6.971, 9.512, 16.964], [9.367, 9.159, 23.042], [3.929, 7.776, 20.399], [5.87, 2.439, 24.433], [0.599, 0.03, 21.239], [4.173, 4.054, 18.695], [7.738, 0.033, 21.192], [2.289, 1.113, 20.678], [5.864, 6.438, 22.835], [5.77, 5.363, 19.088], [0.62, 5.021, 23.317], [2.368, 3.905, 23.036], [7.618, 8.827, 24.858], [0.618, 3.583, 24.852], [7.512, 5.296, 21.027], [9.368, 7.683, 24.426], [8.002, 1.973, 16.275], [4.177, 5.329, 21.219], [9.458, 5.204, 19.26], [5.94, 7.136, 16.269], [8.228, 2.671, 20.075], [9.363, 6.728, 20.624], [4.118, 10.273, 23.334], [6.011, 2.872, 18.443], [9.37, 6.435, 22.839], [7.636, 9.309, 19.528], [7.619, 10.275, 23.336], [5.869, 3.909, 23.038], [7.619, 1.141, 24.81], [2.368, 2.436, 24.434], [0.618, 10.273, 23.334], [9.372, 3.905, 23.034], [7.621, 5.021, 23.315], [0.621, 1.14, 24.81], [4.116, 8.825, 24.854], [7.534, 4.255, 19.097], [4.119, 1.139, 24.809], [0.634, 2.385, 20.242], [4.272, 9.036, 17.36], [0.702, 7.221, 13.773], [7.54, 7.845, 20.989], [5.869, 9.163, 23.046], [7.622, 3.584, 24.848], [5.868, 1.191, 22.851], [5.867, 7.681, 24.424], [2.378, 5.201, 19.132], [9.425, 1.158, 20.668], [0.363, 3.406, 17.464], [4.118, 5.021, 23.317], [2.367, 9.16, 23.043], [0.671, 5.172, 21.203], [9.369, 1.186, 22.853], [4.052, 0.072, 21.17], [7.616, 6.386, 24.788], [3.732, 3.835, 16.916], [2.362, 6.456, 20.771], [0.739, 7.578, 20.335], [5.933, 0.144, 19.061], [4.117, 3.582, 24.85], [6.398, 1.196, 17.239], [9.43, 3.548, 16.161], [5.822, 6.624, 20.684], [4.006, 6.24, 15.765], [7.337, 9.3, 12.736], [8.011, 4.551, 17.195], [9.977, 8.669, 12.288], [0.37, 7.423, 16.431], [9.176, 0.054, 19.018], [2.856, 7.43, 13.247], [4.68, 5.068, 12.441], [6.878, 2.456, 14.459], [4.642, 0.199, 13.787], [7.969, 0.168, 9.992], [6.021, 8.044, 18.883], [7.9, 10.055, 14.801], [2.446, 10.34, 19.112], [0.541, 8.961, 18.306], [8.455, 6.858, 16.645], [5.046, 1.202, 15.941], [5.825, 1.893, 20.721], [2.39, 3.11, 15.151], [10.394, 2.546, 14.653], [5.45, 2.486, 12.819]]}, "structure_after_r2SCAN": {"cell_angstrom": [10.5, 10.5, 30.0], "elements": "O Si O Si O O Si Si O Si O Si O O O O Si O O O O Si Si O O O Si O O O O O Si O O O O Si O O O O Si O O Si Si Si O O O Si O O Si O O O O O O Si Si O O O O O Si Si Si Si O Hf O O Hf O O O Hf Hf O O O Hf O Hf O Hf O O Hf O O O O Hf O O O O O Hf Hf O O Hf Hf O O Hf Hf O Hf O O Hf O O O O O O O O Hf O Hf O Hf O O O O O O Hf O O O Hf Hf Hf Ag O O Sr O O Ag Ag Ag Sr Ag O Ag O Sr Sr O Sr Sr O O", "tags": "001110000111110001010111100110010101011101101011111100110110000000000011112222222112121111212222121111112121222222222121111222211122121211112111111111111111111111111", "positions_angstrom": [[10.264, 2.8, 5.42], [2.263, 7.018, 6.964], [9.954, 5.461, 14.973], [5.358, 2.241, 11.212], [8.955, 8.003, 18.569], [3.798, 2.827, 8.209], [10.419, 5.594, 7.46], [8.931, 3.667, 5.929], [3.517, 6.931, 5.961], [6.259, 8.382, 12.134], [4.49, 3.466, 10.592], [3.17, 3.398, 9.629], [8.018, 4.47, 11.634], [4.911, 0.757, 10.698], [2.628, 7.058, 8.545], [5.298, 7.05, 7.785], [6.586, 6.3, 8.377], [1.453, 10.327, 11.076], [7.691, 7.498, 8.442], [8.888, 6.69, 10.6], [1.378, 5.684, 6.781], [9.97, 1.66, 13.25], [5.767, 8.536, 16.912], [9.201, 2.582, 9.963], [0.364, 2.002, 11.944], [4.754, 1.205, 6.268], [3.985, 2.627, 6.605], [5.967, 8.833, 10.533], [9.908, 0.144, 13.691], [5.816, 10.239, 8.238], [1.142, 0.468, 6.05], [3.486, 9.406, 9.74], [9.658, 3.0, 8.49], [4.947, 8.588, 13.015], [2.437, 2.69, 6.056], [2.121, 5.559, 15.016], [10.167, 6.987, 8.236], [7.547, 5.909, 11.071], [2.401, 4.838, 9.713], [2.692, 1.454, 12.874], [7.506, 3.908, 5.142], [1.484, 7.813, 10.449], [5.026, 9.907, 9.768], [3.308, 9.922, 7.36], [8.516, 2.152, 12.593], [5.055, 7.336, 6.198], [1.842, 9.338, 9.836], [9.084, 7.649, 9.249], [6.525, 5.642, 9.842], [6.857, 2.315, 10.573], [9.4, 9.088, 9.803], [0.792, 6.505, 14.942], [1.452, 8.335, 6.456], [1.031, 9.946, 8.457], [2.582, 6.497, 10.052], [2.274, 2.202, 10.241], [5.306, 8.948, 5.974], [3.723, 6.579, 11.123], [6.72, 6.762, 12.166], [5.923, 6.235, 5.332], [10.247, 4.506, 8.642], [1.723, 9.815, 7.035], [6.281, 4.722, 5.904], [6.855, 5.044, 7.393], [4.933, 3.802, 5.976], [8.547, 2.899, 7.312], [9.44, 5.187, 6.239], [0.447, 2.175, 7.905], [0.943, 2.064, 6.335], [4.836, 10.209, 6.933], [1.794, 1.379, 11.563], [8.214, 2.925, 11.211], [3.476, 2.763, 19.545], [0.703, 4.306, 19.004], [0.651, 6.558, 24.449], [0.645, 9.0, 24.51], [9.4, 2.612, 24.087], [2.396, 6.607, 22.49], [4.146, 6.557, 24.447], [2.397, 1.36, 22.506], [2.396, 7.853, 24.079], [4.225, 9.673, 19.038], [6.997, 9.674, 16.701], [9.397, 9.332, 22.697], [3.947, 7.955, 20.068], [5.899, 2.612, 24.088], [0.627, 0.196, 20.889], [4.219, 4.265, 18.414], [7.769, 0.207, 20.853], [2.306, 1.289, 20.335], [5.894, 6.611, 22.489], [5.821, 5.561, 18.756], [0.65, 5.194, 22.972], [2.397, 4.078, 22.69], [7.648, 9.0, 24.512], [0.648, 3.756, 24.506], [7.547, 5.47, 20.693], [9.397, 7.856, 24.08], [8.057, 2.147, 16.059], [4.207, 5.494, 20.863], [9.506, 5.374, 18.93], [6.006, 7.292, 15.961], [8.275, 2.848, 19.737], [9.396, 6.904, 20.283], [4.147, 10.446, 22.988], [6.052, 3.064, 18.163], [9.4, 6.608, 22.493], [7.666, 9.477, 19.197], [7.649, 10.448, 22.99], [5.899, 4.082, 22.693], [7.649, 1.314, 24.465], [2.398, 2.61, 24.088], [0.647, 10.446, 22.989], [9.401, 4.078, 22.688], [7.651, 5.194, 22.969], [0.651, 1.313, 24.465], [4.146, 8.998, 24.508], [7.576, 4.439, 18.772], [4.149, 1.312, 24.464], [0.66, 2.559, 19.917], [4.294, 9.19, 17.005], [0.847, 7.322, 13.542], [7.573, 8.019, 20.66], [5.899, 9.336, 22.7], [7.651, 3.757, 24.503], [5.898, 1.364, 22.506], [5.897, 7.854, 24.079], [2.407, 5.385, 18.795], [9.456, 1.329, 20.328], [0.422, 3.561, 17.16], [4.147, 5.194, 22.971], [2.396, 9.333, 22.697], [0.709, 5.348, 20.866], [9.398, 1.359, 22.507], [4.068, 0.239, 20.824], [7.646, 6.56, 24.443], [3.854, 4.076, 16.62], [2.387, 6.642, 20.428], [0.766, 7.759, 19.999], [5.95, 0.313, 18.769], [4.147, 3.755, 24.504], [6.441, 1.384, 17.009], [9.477, 3.709, 15.877], [5.851, 6.803, 20.352], [4.134, 6.271, 15.402], [7.538, 9.23, 12.601], [8.05, 4.74, 16.874], [10.031, 8.74, 12.2], [0.458, 7.51, 16.182], [9.19, 0.231, 18.674], [2.963, 7.666, 13.155], [4.63, 5.168, 12.553], [6.786, 2.65, 14.361], [4.454, 0.236, 13.824], [7.959, 0.167, 10.001], [6.028, 8.219, 18.57], [7.908, 10.109, 14.652], [2.475, 10.541, 18.748], [0.559, 9.158, 17.946], [8.512, 7.024, 16.298], [5.016, 1.402, 15.807], [5.849, 2.074, 20.402], [2.422, 3.189, 14.994], [10.442, 2.651, 14.436], [5.353, 2.432, 12.792]]}, "run_times": ["melt and quench of 2 cells with the learned potential PET-MAD, 64 runs (165 atoms): 2,866 to 7,043 s each on 4 vCPUs (AMD EPYC, Intel Xeon).", "r²SCAN relaxation, 124 runs (165 atoms): 115 to 1,288 s each on 16 vCPUs (AMD EPYC, Intel Xeon).", "HSE06 single point, 4 runs (165 atoms): 513 to 999 s each on 16 vCPUs (AMD EPYC, Intel Xeon)."]}